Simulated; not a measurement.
{"formula": "BaAg8Al4", "space_group": "I4/mmm", "property": "plasma frequency and Fermi velocity", "method": {"name": "r²SCAN", "program": "The DFT code and BoltzTraP2 26.3.1", "known_error": "In our tests on 28 metals, its plasma frequencies missed the measured ones by 13% in the median and were mostly too high, most of all in the magnets Fe and FeSn, at 1.7 and 2.6 times the measured."}, "notes": ["BoltzTraP2 interpolated the bands from 1503 irreducible k-points. The sums over the Fermi surface are at 300 K, without spin–orbit coupling. The plasma frequency is Drude's, unscreened. All electrons are taken to have one mean free path λ, which isn't calculated. Correlations that make electrons heavier are left out."], "structure": {"cell": {"a": 9.541, "c": 5.369}, "sites": [["Ba", "2a", 0, 0, 0], ["Ag", "8i", 0.3489, 0, 0], ["Ag", "8j", 0.2727, 0.5, 0], ["Al", "8f", 0.25, 0.25, 0.25]], "relaxed_in": "r²SCAN", "starting_structure": "a calculated one from the Alexandria database"}, "values": {"plasma_frequency_eV": 4.81, "rms_fermi_velocity_1e5_m_per_s": 6.8, "resistivity_times_mean_free_path_1e-16_ohm_m2": 15.6, "lowest_plasma_frequency_eV": 4.54, "highest_plasma_frequency_eV": 5.31, "resistivity_times_mean_free_path_along_best_axis_1e-16_ohm_m2": 12.8, "resistivity_times_mean_free_path_along_worst_axis_1e-16_ohm_m2": 17.5}, "ground_state": {"method": "r²SCAN", "program": "dft", "energy_above_hull_meV_per_atom": 33, "magnetic_order": "none"}, "notes_on_the_results": {"notes": ["The plasma frequency is 4.54 eV in the ab plane and 5.31 along c, with a root mean square of 4.81. On their own k-mesh, these sums have 0.36 states per eV and atom at the Fermi level.", "The resistivity times λ is 17.5 × 10⁻¹⁶ Ω m² in the ab plane and 12.8 along c, with a harmonic mean of 15.6."]}, "run_times": {"this_property": ["r²SCAN single point with band energies, 7 runs (13 atoms, 160 k-points): from 13 s (bands at 42 k-points) to 1.8 min (bands at 751 k-points) on 4 vCPUs, summing to 6.1 min.", "r²SCAN single point with band energies, 2 runs (13 atoms, 160 k-points, bands at 320 k-points): 3 to 4 s each on one H100 GPU.", "r²SCAN single point with band energies (13 atoms, 160 k-points, bands at 574 k-points): 22 s on 16 vCPUs (AMD EPYC).", "BoltzTraP2, band interpolation and Boltzmann transport, 5 runs (13 atoms): from 7 s (6 bands, 42 irreducible k-points) to 23 s (7 bands, 1,503 irreducible k-points) on 4 vCPUs, summing to 55 s.", "Together these used 34 vCPU-minutes and 7 s of an H100."]}}